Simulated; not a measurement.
{"formula": "Ga2AlAsSe3", "space_group": "Cm", "property": "band gap under pressure", "method": {"name": "r²SCAN+rVV10, from cells of slightly less and more volume with the shape and atoms relaxed, at 0 K", "program": "dft", "known_error": "In our tests of r²SCAN on nine mostly stiff crystals without moments, the gap's dE/d ln V was on average 1.0 eV from the measured one and its dE/dP 7 meV per GPa, though a soft crystal's error per GPa can be many times that."}, "caution": "The crystal's structure or ground state is in some doubt; see the notes after the results.", "values": {"gap_slope_with_pressure_meV_per_GPa": 114, "gap_slope_with_log_volume_eV": -5.3, "least_direct_gap_slope_with_log_volume_eV": -5.09, "hydrostatic_bulk_modulus_GPa": 46.4}, "structure": {"cell": {"a": 13.002, "b": 3.873, "c": 6.789, "beta": 99.18}, "sites": [["Ga", "2a", 0, 0, 0], ["Ga", "2a", 0.4921, 0, 0.5077], ["Al", "2a", 0.2289, 0, 0.7672], ["As", "2a", 0.4212, 0, 0.8173], ["Se", "2a", 0.1817, 0, 0.0811], ["Se", "2a", 0.681, 0, 0.548], ["Se", "2a", 0.9214, 0, 0.3102]], "relaxed_in": "r²SCAN+rVV10", "starting_structure": "a calculated one, made by putting other elements into a structure from the Materials Project or the Crystallography Open Database and relaxing it with the learned potential PET-OMat"}, "ground_state": {"method": "r²SCAN+rVV10", "program": "dft", "energy_above_hull_meV_per_atom": 28, "band_gap_eV": 0.86, "magnetic_order": "none"}, "notes_on_the_results": {"notes": ["With 2% less and more volume (steps of 0.02 in ln V), and the shape and atoms relaxed, the pressure changes by +0.97 and −0.88 GPa, which is a bulk modulus of 46.4 GPa. Each 1% of volume changes a by 0.36%, b by 0.28% and c by 0.34%, and the angles too.", "The r²SCAN+rVV10 gap changes by +107 meV when squeezed and by −105 meV when stretched, so dE/d ln V is −5.30 eV and dE/dP is 114.1 meV per GPa.", "The least direct gap changes by +102 meV when squeezed and by −101 meV when stretched, so its dE/d ln V is −5.09 eV and its dE/dP is 109.5 meV per GPa.", "The remaining notes are on the crystal's structure and ground state.", "At its size, the gap in r²SCAN+rVV10 is typically 20 to 40% too narrow, by our tests, and can be under half the real one."]}, "run_times": {"this_property": ["r²SCAN+rVV10 relaxation in a fixed cell, 7 runs (7 atoms, 240 k-points): from 12 s (1 step) to 29 s (5 steps) on 16 vCPUs (AMD EPYC), summing to 2.5 min.", "r²SCAN+rVV10 single point with band energies, 3 runs (7 atoms, 128 k-points): from 19 s (bands at 44 k-points) to 24 s (bands at 65 k-points) on 4 vCPUs (AMD EPYC), summing to 65 s.", "Together these used 45 vCPU-minutes."]}}